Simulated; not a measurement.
{"formula": "Sr2TiO4", "space_group": "I4/mmm", "property": "the electronic and static permittivities, Born charges and optical vibrations at Γ", "method": {"name": "the dielectric response, starting from the crystal as relaxed in r²SCAN+D4", "program": "our DFT code", "run_in": "r²SCAN+D4", "as_run": ["Our DFT code calculated the response to a field by perturbation theory in r²SCAN, and the vibrations at Γ from displacements in r²SCAN+D4, for the relaxed crystal."], "by_quantity": ["birefringence: r²SCAN, of the electrons alone, at long wavelengths; in size", "electronic permittivity: r²SCAN", "refractive index: r²SCAN, of the electrons alone, at long wavelengths"], "in_general": "Perturbation theory gives the electronic permittivity and, except in most magnets, the Born charges. Where it can't take the ground state's functional, another stands in. Harmonic vibrations give the ions' part. Against measurements, r²SCAN's electronic permittivity was typically 5% off (HSE06's 2%), at worst 31% high or 66% low, and the top frequency 3%. Across 120 crystals, r²SCAN's static permittivity was typically 4% off below 20, and 21% above. Our DFT code gives the electrons' response and force constants. A repeat uses VASP. Our own scripts take slopes where runs give only forces or Berry phases, impose symmetry and sum rules, find the modes, and apply Gonze and Lee's formulas."}, "notes": ["Our DFT code calculated the response to a field by perturbation theory in r²SCAN, and the vibrations at Γ from displacements in r²SCAN+D4, for the relaxed crystal."], "values": {"electronic_permittivity": "4.55 (in r²SCAN)", "static_permittivity": 55.2, "refractive_index": "2.133 (in r²SCAN)", "birefringence": "0.052 (in r²SCAN)", "lowest_optical_vibration_at_Γ_in_cm⁻¹": 119, "highest_vibration_at_Γ_without_the_longitudinal_shift_in_cm⁻¹": 568, "highest_vibration_at_Γ_with_the_longitudinal_shift_in_cm⁻¹": 734}, "structure": {"cell": {"a": 3.88, "c": 12.558}, "sites": [["Sr", "4e", 0, 0, 0.3546], ["Ti", "2a", 0, 0, 0], ["O", "4c", 0, 0.5, 0], ["O", "4e", 0, 0, 0.1581]], "relaxed_in": "r²SCAN+D4", "starting_structure": "a measured one from the Crystallography Open Database"}, "notes_on_the_results": {"notes": ["Electronic permittivity ε∞, with the ions held: 4.62 in the plane of a and b and 4.40 along c, with a mean of 4.55. Well below the gap and above the vibrations, the mean gives a refractive index of 2.133, and the birefringence is 0.052, with the lower index for a field along c.", "Born charges in e, as means over directions: Sr +2.47, Ti +6.28 (principal values +5.14, +6.85 and +6.85), O1 −2.99 (principal values −5.44, −2.00 and −1.53), O2 −2.62 (principal values −3.72, −2.06 and −2.06).", "Static permittivity, with the ions free and the cell held: 73.5 in the plane of a and b and 18.5 along c, with a mean of 55.2. Of the 50.6 that the ions add to the mean, 36.2 comes from the vibration at 139 cm⁻¹ (kinetic energy 78% O and 21% Sr) and 7.59 from that at 192 cm⁻¹ (82% Ti and 16% Sr). The polar vibrations' mean frequency, weighted by what each adds and taken over inverse squares, is 153 cm⁻¹.", "Optical vibrations at Γ, without the longitudinal shift, in cm⁻¹: 119 (×2), 139* (×2), 192* (×2), 207, 218*, 244* (×2), 280 (×2), 313, 351*, 493*, 553* (×2), 568. Those marked * are infrared-active. The lowest one's kinetic energy is 99% Sr, and the highest one's 100% O. With the field that a long polar wave brings, the highest frequency in any direction is 734 cm⁻¹, and that vibration's kinetic energy is 81% O and 17% Ti."]}, "run_times": {"this_calculation": ["Our DFT code, r²SCAN+D4 finite-difference Γ-point phonons with their ground state (7 atoms, 147 k-points): 4.1 min on 4 vCPUs (Intel Xeon).", "Our DFT code, r²SCAN DFPT permittivity and Born charges with their ground state (7 atoms, 147 k-points, 256-point k-mesh for the field's response in a reduced basis): 5.0 min on 4 vCPUs (Intel Xeon).", "Together these used 36 vCPU-minutes."]}}